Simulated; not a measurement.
{"formula": "CaPdCu4", "space_group": "P-6m2", "property": "electric field gradients and quadrupole couplings", "method": {"name": "r²SCAN", "program": "our DFT code", "known_error": "In our tests on 74 crystals, 83 quadrupole couplings of various elements lay typically 10% from the measured ones, and within 25% four times in five, though small ones can be far off."}, "notes": ["The gradients are for atoms at rest. Vzz is the tensor's principal value of largest size. A coupling is the size of eQVzz/h, for the isotope's tabulated quadrupole moment Q (Stone, IAEA, INDC(NDS)-0833, 2021). A site's number counts its element's sites in the structure's order.", "The gradient at Pd is what is left of large parts that cancel. In our repeats of gradients over 0.3 × 10²¹ V/m² that passed our other checks, our DFT code's and VASP's sizes differed by over a quarter at 3 of 36 sites of Pd and 12 of 55 of Pt."], "caution": "Some of these results are doubtful; see the notes after them.", "values": {"sites": {"Ca": {"Vzz_1e21_V_per_m2": 3.41, "asymmetry": 0.0, "isotope": "43Ca", "quadrupole_coupling_size_MHz": 3.37, "highest_NQR_line_MHz": 0.722}, "Pd": {"Vzz_1e21_V_per_m2": -6.88, "asymmetry": 0.0, "isotope": "105Pd", "quadrupole_coupling_size_MHz": 110, "highest_NQR_line_MHz": 32.9}, "Cu1": {"Vzz_1e21_V_per_m2": -3.81, "asymmetry": 0.0, "Vzz_axis": "along c", "isotope": "63Cu", "quadrupole_coupling_size_MHz": 20.3, "highest_NQR_line_MHz": 10.1}, "Cu2": {"Vzz_1e21_V_per_m2": 5.05, "asymmetry": 0.69, "Vzz_axis": "at right angles to c", "isotope": "63Cu", "quadrupole_coupling_size_MHz": 26.8, "highest_NQR_line_MHz": 14.4}}}, "structure": {"cell": {"a": 5.067, "c": 4.134}, "sites": [["Ca", "1a", 0, 0, 0], ["Pd", "1c", "1/3", "2/3", 0], ["Cu", "1e", "2/3", "1/3", 0], ["Cu", "3k", 0.5038, 0.4962, 0.5]], "relaxed_in": "r²SCAN", "starting_structure": "a calculated one, made by putting other elements into a structure from the Materials Project or the Crystallography Open Database and relaxing it with the learned potential PET-OMat"}, "ground_state": {"method": "r²SCAN", "program": "our DFT code", "energy_above_hull_meV_per_atom": 0, "magnetic_order": "none"}, "notes_on_the_results": {"notes": ["By Löwdin's projections, Cu1's d orbitals hold 9.79 electrons, and dxy + dx²−y² − (dxz + dyz)/2 − dz² is +0.03, with z along the axis of Vzz; Cu2's d orbitals hold 9.78 electrons, and dxy + dx²−y² − (dxz + dyz)/2 − dz² is −0.03, with z along the axis of Vzz. These counts move charge from anions to cations, so they compare only between sites with like neighbours, and to about 0.03 electron. A positive imbalance makes Vzz more positive, but uneven p orbitals, which aren't counted, often outweigh it.", "At Ca and Pd, a coarser mesh of k-points may change the gradient by up to a quarter, or by 0.04 × 10²¹ V/m² where it is small."]}, "run_times": {"this_property": ["Our DFT code, r²SCAN single point with electric field gradients, 2 runs (6 atoms): 36 s (2,535 k-points) and 64 s (5,120 k-points) on 4 vCPUs (AMD EPYC).", "Our DFT code, r²SCAN single point (6 atoms, 1,200 k-points): 31 s on 4 vCPUs (AMD EPYC).", "Together these used 8.7 vCPU-minutes."]}}